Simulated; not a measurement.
{"property": "XPS core-level shifts at a defect", "host": "bulk hexagonal BN", "formula": "BN", "space_group": "P6_3/mmc", "defect": "Mg on a site of B next to O on a site of N", "symbol": "Mg_B–O_N(0)", "charge": 0, "series": ["Core-level shifts of Mg in bulk hexagonal BN", "Core-level shifts of O in bulk hexagonal BN", "Core-level shifts of the host's atoms around a guest on a site of B next to O on a site of N in bulk hexagonal BN"], "method": "Every value is calculated by DFT, and not measured, in the plane-wave PAW program VASP 6.6.1. The cell has 168 sites, on the measured lattice (Wyckoff, Crystal Structures, volume 1, 1963), with one mean-value k-point, a cutoff of 410 eV and the PAW files B_GW, Mg_GW, N and O. The start is the lowest state of this charge in an earlier search of many sites, shapes and spins, in r²SCAN and HSE06. Its relaxation is in the meta-GGA r²SCAN, as a closed shell. That state's bonds, charges and core levels are used to choose at most three atoms, within 5.5 Å of the defect. On that structure, r²SCAN, the screened hybrid HSE06 and the GGA PBEsol give each one's binding energy as the difference of two total energies (ΔSCF), without and with a whole core hole. Its electron leaves the cell, the valence electrons relax, and the atoms and the other core electrons are held. The hole has no spin, and there is no spin–orbit coupling. Such an energy holds a constant of the PAW file, so only its shift is given, from a reference in the same supercell. Our own code aligns each cell with the perfect one by its far atoms' core levels, and takes out the potential of a charged defect's images, as Kumagai and Oba's point charges (Phys. Rev. B 89, 195205) in the crystal's calculated static permittivity. Bader charges are from critic2, with the smooth valence density summed in the whole density's basins, so they can differ from all-electron ones. The warm-ups start from neutral atoms' density, which in a charged cell draws a harmless warning from VASP's mixer (BRMIX).", "definitions": "A positive shift is to a higher binding energy. It's that between two peaks of one sample, with one Fermi level, in the limit of few defects. A defect that moves the Fermi level also moves all the peaks together, which isn't counted. A charged defect's own potential is counted, with no screening by free carriers or by a nearby defect of the other sign. The initial-state part is from the Kohn–Sham core level in the ground state, and the screening part is the rest, which is negative where the electrons screen the hole better than at the reference. The final state is the one that an SCF with a closed shell reached, and there are no satellites, widths or intensities. Few atoms lie beside a dilute defect, so a shift doesn't show that its peak could be seen. A small v is a vacancy.", "lab_check": "This method missed its lab check, whose mark was a mean miss of 25%. On 36 shifts of a host's atom with one or two known bonds changed, r²SCAN's mean miss was 0.63 eV, or 56% of the measured shifts' mean size (59% in HSE06 and 52% in PBEsol). Of the 34 that were measured at 0.3 eV or more, it gave 33 the right sign and 1 almost no shift, but it gave the smaller shift of Si–H in silicon the wrong sign. All are lines of O, C, Si, Ge or As, so no metal's line was checked, and none was measured at a lone defect in a bulk crystal. They are of the same bond at a surface, at an interface or in a film, where its strain, screening and charge differ. Our shift was too large in 13 of the 14 where our defect was charged (mostly O–H), and too small in 15 of the 22 where it was neutral. On 6 shifts between two forms of a guest, mostly in heavily doped or implanted samples, r²SCAN's mean miss was 2.55 eV (89%), with every sign right. Most of that miss is from two shifts in SiO₂ between forms of opposite charge, which it made about 2.5 times too large.", "known_error": "In our tests in r²SCAN, a cell about twice as large moved 35 shifts at 16 charged defects by a mean 0.02 eV (1.5% of their mean size) and at most 0.08, and 12 shifts at 6 neutral ones by a mean 0.04 eV (6%) and at most 0.15, at a deep defect in silicon. A cutoff of 600 eV with harder PAW files for the light elements moved 20 shifts by a mean 0.01 eV (0.7%). Like atoms' core levels in the perfect cells differ by up to 0.04 eV, and mostly by under 0.01, so a shift of under 0.1 eV means little. Searching 61 defects again, with three times the random moves, found a lower state at 7 of their 183 stable charges (4%).", "notes": ["In our test on one pair of gas molecules, the frozen core of this PAW file for Mg made the Mg 2p shift 13% larger than all-electron ΔSCF's in PySCF.", "In our test on one pair of gas molecules, the frozen core of this PAW file for B made the B 1s shift 7% larger than all-electron ΔSCF's in PySCF."], "lines": [{"line": "Mg 2p", "atom": "Mg1", "which": "the defect's own Mg", "neighbours_in_r²SCAN": "3 N at 1.88 to 2.18 Å and 1 O at 1.92 Å", "Bader_charge_in_r²SCAN_e": 1.62, "against": "the line of Mg_B(-1) in the same crystal", "shift_eV": {"r²SCAN": 1.97, "HSE06": 2.01, "PBEsol": 1.91}, "agreement_between_methods": "The three methods agree on the sign. They span 0.10 eV, or 5% of their mean size.", "parts_in_r²SCAN_eV": {"initial_state": 1.85, "screening": 0.12}, "alignment_and_images_included_in_r²SCAN_eV": 0.69, "reference_sites_in_r²SCAN": [{"neighbours": "4 N at 1.88 to 2.23 Å", "Bader_charge_e": 1.6}]}, {"line": "O 1s", "atom": "O2", "which": "the defect's own O", "neighbours_in_r²SCAN": "2 B at 1.41 Å and 1 Mg at 1.92 Å", "Bader_charge_in_r²SCAN_e": -1.62, "against": "the line of O_N(+1) in the same crystal", "shift_eV": {"r²SCAN": -2.91, "HSE06": -2.98, "PBEsol": -2.86}, "agreement_between_methods": "The three methods agree on the sign. They span 0.12 eV, or 4% of their mean size.", "parts_in_r²SCAN_eV": {"initial_state": -3.16, "screening": 0.25}, "alignment_and_images_included_in_r²SCAN_eV": -0.64, "reference_sites_in_r²SCAN": [{"neighbours": "3 B at 1.49 Å", "Bader_charge_e": -1.62}]}, {"line": "B 1s", "atom": "B3", "which": "the B whose bonds the defect changes most, or one of several such, which is on or near a site of its own, 1.4 Å from the nearest part of the defect", "neighbours_in_r²SCAN": "1 O at 1.41 Å and 2 N at 1.43 to 1.44 Å", "Bader_charge_in_r²SCAN_e": 2.26, "against": "the line of B in the perfect crystal", "shift_eV": {"r²SCAN": 1.06, "HSE06": 1.08, "PBEsol": 0.99}, "agreement_between_methods": "The three methods agree on the sign. They span 0.09 eV, or 9% of their mean size.", "parts_in_r²SCAN_eV": {"initial_state": 0.94, "screening": 0.12}, "alignment_and_images_included_in_r²SCAN_eV": 0.05, "reference_sites_in_r²SCAN": [{"neighbours": "3 N at 1.45 Å", "Bader_charge_e": 2.22}]}], "structure_in_r²SCAN": {"shape": "One Mg lies between the sites, with 3 N at 1.88 to 2.18 Å and 1 O at 1.92 Å. One O lies on a 3-fold site of N, with 2 B at 1.41 Å and 1 Mg at 1.92 Å. A 3-fold site of B is empty, 1.13 Å from the Mg and 1.63 Å from the O. Those two atoms are 1.92 Å apart.", "largest_force_eV_per_Å": 0.03, "triplet_above_the_closed_shell_at_this_structure_and_k_point_eV": 4.33, "nearest_and_most_shifted_atoms": {"columns": "atom, x, y and z (Å from the defect's middle), Bader charge (e), and initial-state shift (eV; B 1s, Mg 2p, N 1s and O 1s) from its own site in the perfect crystal, or for one of the defect's own atoms from its reference", "rows": ["Mg1 -0.465 0.266 -0.719 +1.62 +1.85", "O2 0.945 -0.530 0.312 -1.62 -3.16", "B3 2.097 0.275 0.413 +2.26 +0.94", "B4 0.824 -1.929 0.423 +2.26 +0.94", "N5 -1.856 -0.516 0.276 -2.20 -2.37", "N6 -0.466 1.894 0.222 -2.20 -2.36", "N7 -0.479 0.262 -2.903 -2.27 +1.15", "N8 2.065 -2.631 0.468 -2.23 +0.21", "N9 3.325 -0.449 0.462 -2.23 +0.22", "N10 -0.460 -2.585 0.404 -2.22 +0.11", "N11 2.026 1.715 0.388 -2.22 +0.13", "B12 -1.784 -1.883 0.410 +2.21 -0.81", "B13 -3.009 0.261 0.385 +2.22 -0.97", "B14 -1.715 2.498 0.368 +2.22 -0.95", "B15 0.755 2.508 0.384 +2.22 -0.80", "B16 0.793 -0.473 -3.010 +2.20 +0.70"]}, "references": {"Mg_B(-1)": "One Mg lies between the sites, with 4 N at 1.88 to 2.23 Å. A 3-fold site of B is empty, 1.11 Å from the Mg.", "O_N(+1)": "One O lies on a 3-fold site of N, with 3 B at 1.49 Å."}, "primitive_cell_Å": ["2.5040 0.0000 0.0000", "-1.2520 2.1685 0.0000", "0.0000 0.0000 6.6610"], "supercell_matrix": [[-2, 3, -1], [-2, 3, 1], [5, 3, -1]], "nearest_image_Å": 12.8}, "run_times": ["r²SCAN relaxation in VASP, with core levels and a triplet's single point, 3 runs (168 atoms): 354 to 1,703 s each on 16 vCPUs (AMD EPYC, Intel Xeon).", "r²SCAN relaxation of the perfect cell in VASP, with core levels (168 atoms): 107 s on 16 vCPUs (AMD EPYC).", "r²SCAN single point in VASP, and its Bader charges in critic2, 4 runs (168 atoms): 129 to 213 s each on 16 vCPUs (AMD EPYC, Intel Xeon).", "r²SCAN single points without a core hole and with each, in VASP, from a semilocal warm-up, 5 runs (168 atoms): 296 to 716 s each on 16 vCPUs (AMD EPYC, Intel Xeon).", "HSE06 single point without a core hole, in VASP, from a semilocal warm-up, 4 runs (168 atoms): 461 to 569 s each on 16 vCPUs (AMD EPYC, Intel Xeon).", "HSE06 single point with a core hole, in VASP, from a semilocal warm-up, 7 runs (168 atoms): 361 to 581 s each on 16 vCPUs (AMD EPYC, Intel Xeon).", "PBEsol single points without a core hole and with each, in VASP, from a semilocal warm-up, 5 runs (168 atoms): 116 to 174 s each on 16 vCPUs (AMD EPYC, Intel Xeon).", "PBEsol single point without a core hole, in VASP, from a semilocal warm-up (168 atoms): 57 s on 16 vCPUs (AMD EPYC)."]}